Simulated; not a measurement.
{"material": "amorphous B₇₂C₂₁Si₇ at 2.439 g/cm³", "family": "covalent amorphous films", "design": {"base": "B", "second": "Si", "second_percent": 7, "third": "C", "third_percent": 21, "fourth": null, "fourth_percent": 0, "packing": 94}, "nominal_atomic_percent": {"B": 72.0, "C": 21.0, "Si": 7.0}, "method": "One cell of this glass, which learned potentials quenched from the melt and DFT then relaxed. One cell's values scatter about the glass's. Springs hindered gas molecules from forming while it was hot, and where there is Si they also hinder any O from bonding to C or H. The density is an input. So fast a quench leaves far more dangling bonds than a real film has, and the composition may really crystallise or unmix. VASP then calculated the cells in r²SCAN+rVV10 at one k-point, without spin. A cell counts as relaxed if no force is over 0.15 eV/Å. A learned potential proposes how the ions follow a strain or a field, and directions in which it slides are pinned. That can leave one cell's modulus a fifth too high. The moduli are Voigt's averages, an upper bound. Neighbours are counted within 0.4 Å of the sum of their covalent radii but not across four-membered rings, and their means are over the atoms other than hydrogen. The mean bond length averages each kind of bond's median, and leaves out bonds to hydrogen. The formation energy is from the elements' crystals and molecules, whose runs had their own cutoff and k-meshes, with no correction. The electrons' responses are plain r²SCAN's. The spectrum is of independent electrons on a finer mesh, with the empty bands raised by HSE06's shift. The index is at 633 nm, from ε∞ in a finite field, with that spectrum's dispersion. A defect's absorption can pull a cell's index below √ε∞.", "check_against_measurements": {"summary": "Against measurements on deposited films, at their measured densities, this method's mean error, and its root-mean-square error in a change, were: Young's modulus 15% high and 31% (9 cases, and 4 with no value); index 31% high and 76% (10 cases, and 7 with no value); dielectric constant κ 4% low and 23% (13 cases, and 1 with no value). Over amorphous materials of all sorts, they were 1% high and 2% for 50 bond lengths, and 1% high and 13% for 53 coordination numbers. The index did no better than predicting no change. No formation energy or thermal conductivity was compared.", "properties": {"Young's modulus": {"bar": "missed, with an error in a change of 31%, against a bar of 22% and 143% for predicting no change", "least_change_taken_as_resolved": "37%"}, "dielectric constant κ": {"bar": "missed, with an error in a change of 23%, against a bar of 15% and 40% for predicting no change", "least_change_taken_as_resolved": "27%"}, "mean bond length": {"bar": "missed, with an error in a change of 2.7% among films, against a bar of 2% and 22% for predicting no change", "least_change_taken_as_resolved": "4%"}, "mean coordination number": {"bar": "missed, with an error in a change of 13% (15% among films), against a bar of 10% and 69% for predicting no change", "least_change_taken_as_resolved": "17%"}}, "failed": {"refractive index": "an error in a change of 76%, against a bar of 3.5% and 18% for predicting no change"}}, "atoms_in_the_cell": {"B": 72, "C": 21, "Si": 7}, "density_g_per_cm3": 2.439, "youngs_modulus_gpa": 289.569, "mean_coordination": 4.9, "mean_bond_length_angstrom": 1.745, "formation_energy_ev_per_atom": 0.279, "pressure_gpa": 1.542, "bulk_modulus_gpa": 182.272, "shear_modulus_gpa": 117.213, "failures": [], "structure_from_the_learned_potential": {"cubic_cell_side_angstrom": 9.418, "positions_angstrom": {"B": [[3.689, 9.378, 3.921], [5.021, 7.743, 1.39], [5.312, 8.754, 4.135], [5.211, 1.11, 3.78], [1.788, 4.192, 3.599], [5.304, 3.969, 8.421], [9.105, 0.769, 5.261], [9.1, 4.161, 7.032], [9.35, 9.099, 3.923], [1.14, 9.042, 5.249], [7.521, 6.878, 1.36], [3.305, 4.786, 4.162], [2.603, 5.997, 2.929], [1.165, 2.322, 6.138], [2.606, 6.736, 9.285], [0.434, 4.981, 1.198], [0.513, 0.448, 8.37], [6.112, 4.216, 0.517], [1.795, 4.039, 8.246], [4.358, 7.783, 3.017], [7.32, 5.8, 8.392], [4.974, 4.897, 3.524], [6.829, 3.131, 8.637], [5.224, 8.924, 6.786], [8.525, 4.547, 2.625], [7.932, 7.342, 8.322], [8.481, 7.961, 6.903], [6.486, 8.679, 0.898], [0.149, 9.325, 6.755], [6.328, 2.462, 6.055], [2.038, 4.508, 1.846], [6.048, 0.913, 0.42], [4.381, 6.417, 0.472], [1.955, 2.798, 2.479], [8.639, 1.328, 9.22], [8.927, 9.17, 0.367], [6.902, 3.973, 5.349], [6.905, 0.735, 2.015], [7.333, 8.027, 5.584], [7.794, 4.338, 0.118], [5.22, 1.198, 6.397], [0.768, 7.655, 6.361], [0.697, 5.521, 2.804], [1.779, 8.765, 8.804], [8.581, 1.064, 1.605], [0.528, 2.852, 3.739], [5.616, 5.647, 9.117], [1.703, 5.144, 0.124], [6.226, 8.101, 2.697], [3.115, 5.546, 1.102], [5.584, 5.362, 7.472], [8.57, 3.546, 5.181], [7.757, 9.341, 4.517], [0.132, 4.521, 4.026], [4.982, 8.91, 0.091], [7.239, 5.56, 3.384], [1.998, 7.504, 7.607], [3.615, 8.763, 1.401], [3.711, 7.056, 7.849], [6.851, 1.047, 7.116], [8.983, 5.1, 5.596], [8.289, 7.691, 4.102], [6.48, 3.939, 7.12], [5.282, 1.748, 1.851], [3.455, 0.834, 6.656], [4.186, 0.961, 0.641], [3.144, 8.811, 7.601], [0.599, 1.777, 2.341], [8.778, 6.792, 5.568], [9.399, 2.515, 0.899], [0.748, 2.213, 8.692], [0.611, 7.545, 4.509]], "C": [[0.015, 2.27, 5.103], [7.916, 0.089, 6.25], [2.366, 8.127, 0.684], [6.227, 5.085, 4.488], [0.825, 3.197, 7.41], [5.707, 8.076, 5.519], [2.581, 0.341, 5.055], [7.078, 1.549, 8.677], [4.021, 6.181, 3.639], [7.901, 8.011, 0.31], [2.52, 1.691, 5.632], [6.556, 0.208, 3.516], [8.788, 3.904, 1.195], [5.251, 2.11, 5.007], [7.416, 7.025, 2.907], [0.343, 0.24, 2.477], [7.85, 4.304, 7.92], [1.322, 6.891, 3.222], [6.931, 5.621, 0.531], [4.268, 5.928, 6.862], [4.591, 8.389, 8.096]], "Si": [[3.648, 4.183, 7.362], [5.186, 3.661, 2.051], [3.401, 1.346, 2.461], [3.719, 3.105, 5.333], [5.078, 6.367, 5.314], [1.203, 8.166, 1.985], [2.676, 1.257, 8.637]]}}, "structure_relaxed_by_dft": {"cubic_cell_side_angstrom": 9.418, "positions_angstrom": {"B": [[3.642, 9.311, 3.915], [4.954, 7.806, 1.4], [5.286, 8.745, 4.124], [5.119, 1.078, 3.701], [1.814, 4.182, 3.687], [5.383, 3.973, 8.462], [9.061, 0.789, 5.172], [9.182, 4.233, 7.1], [9.287, 9.108, 3.83], [1.059, 9.102, 5.144], [7.554, 6.876, 1.289], [3.31, 4.798, 4.287], [2.567, 5.933, 3.093], [1.196, 2.356, 6.081], [2.842, 6.482, 0.13], [0.665, 4.845, 1.11], [0.476, 0.472, 8.29], [6.231, 4.147, 0.573], [1.96, 3.537, 8.467], [4.294, 7.765, 3.023], [7.137, 5.886, 8.196], [4.976, 4.813, 3.65], [6.868, 3.143, 8.707], [5.261, 8.96, 6.786], [8.472, 4.444, 2.736], [7.807, 7.423, 8.246], [8.412, 7.998, 6.83], [6.422, 8.702, 0.883], [0.066, 9.368, 6.683], [6.419, 2.473, 5.821], [2.116, 4.528, 1.973], [6.016, 0.954, 0.418], [4.456, 6.42, 0.597], [1.921, 2.779, 2.633], [8.591, 1.366, 9.169], [8.93, 9.182, 0.238], [6.962, 4.13, 5.537], [6.865, 0.824, 2.012], [7.274, 8.022, 5.521], [7.873, 4.288, 0.224], [5.205, 1.26, 6.371], [0.653, 7.733, 6.222], [0.783, 5.483, 2.819], [1.464, 8.555, 8.881], [8.551, 1.062, 1.53], [0.595, 2.884, 3.789], [5.646, 5.584, 9.228], [2.007, 4.912, 0.13], [6.149, 8.024, 2.671], [3.412, 5.207, 1.197], [5.544, 5.465, 7.56], [8.555, 3.548, 5.191], [7.699, 9.333, 4.443], [0.095, 4.564, 4.051], [4.896, 8.988, 0.059], [7.171, 5.5, 3.406], [1.847, 8.012, 7.357], [3.51, 8.8, 1.261], [4.239, 6.823, 8.235], [6.788, 1.058, 7.078], [8.879, 5.102, 5.626], [8.222, 7.677, 4.034], [6.693, 4.207, 7.25], [5.156, 1.837, 1.812], [3.528, 0.989, 6.732], [4.106, 1.006, 0.613], [3.306, 8.817, 7.38], [0.669, 1.709, 2.242], [8.714, 6.815, 5.524], [9.354, 2.519, 0.892], [0.739, 2.211, 8.662], [0.529, 7.567, 4.451]], "C": [[9.412, 2.276, 5.068], [7.865, 0.119, 6.17], [2.304, 7.941, 0.588], [6.197, 5.115, 4.583], [0.884, 3.212, 7.332], [5.655, 8.085, 5.517], [2.503, 0.365, 4.932], [7.047, 1.566, 8.633], [3.988, 6.16, 3.753], [7.836, 8.056, 0.266], [2.527, 1.672, 5.617], [6.506, 0.181, 3.425], [8.882, 3.958, 1.301], [5.28, 2.036, 4.922], [7.373, 6.958, 2.852], [0.319, 0.203, 2.373], [8.011, 4.378, 8.073], [1.319, 6.887, 3.256], [7.015, 5.63, 0.465], [4.141, 5.853, 6.963], [4.647, 8.33, 8.075]], "Si": [[3.697, 4.067, 7.455], [4.945, 3.827, 1.947], [3.335, 1.3, 2.449], [3.789, 3.057, 5.366], [4.989, 6.375, 5.396], [1.32, 8.157, 2.02], [2.846, 1.618, 8.588]]}}, "run_times": ["melt and quenches on learned NEPs in LAMMPS, and an anneal on PET-MAD-S 1.6, 6 runs (100 atoms): 6,566 to 6,778 s each on 4 vCPUs (AMD EPYC).", "r²SCAN+rVV10 relaxation in VASP, 6 runs (100 atoms): 410 to 983 s each on 16 vCPUs (AMD EPYC, Intel Xeon).", "r²SCAN response to a field in VASP, 3 runs (100 atoms): 868 to 1,357 s each on 16 vCPUs (AMD EPYC).", "r²SCAN+rVV10 force constants in VASP, with no result: 321 s on 16 vCPUs (AMD EPYC).", "r²SCAN+rVV10 elastic constants in VASP, 6 runs (100 atoms): 549 to 1,537 s each on 16 vCPUs (AMD EPYC, Intel Xeon).", "HSE06 levels in VASP, 4 runs (100 atoms): 47 to 64 s each on 16 vCPUs (AMD EPYC, Intel Xeon).", "r²SCAN optical spectrum in VASP, 4 runs (100 atoms): 139 to 337 s each on 16 vCPUs (AMD EPYC, Intel Xeon).", "r²SCAN+rVV10 force constants in VASP, 2 runs (100 atoms): 554 to 653 s each on 16 vCPUs (AMD EPYC).", "r²SCAN response to a field in VASP, with no result: 3,322 s on 16 vCPUs (AMD EPYC)."]}